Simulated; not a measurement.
{"formula": "Sr11(CN2)2N6", "space_group": "P4_2/mnm", "property": "orbital make-up of the electronic states", "method": {"name": "r²SCAN, with Löwdin's projections of the states", "program": "our DFT code", "known_error": "In our tests on 61 crystals, our DFT code and VASP agreed within 0.05 eV on a centre and 1 point on a share nine times in ten, but another choice of orbitals often changes a share by 10 to 60% of itself, and typically moves a centre by 0.1 eV, or by 0.3 for an early metal's d and 0.7 for a metal's p."}, "notes": ["Our DFT code projects the states on free atoms' orbitals, made orthogonal by Löwdin's method, and our own script averages over energy, so counts and shares are approximate.", "A shell's centre is the mean energy of the middle 80% of its filled states, over all its element's atoms, and its marks are the means around their 10% and 90% points. Its count includes its share of the bonds, so a formally empty shell has one too.", "What a shell has below the lowest energy that is counted, as in the 2s bands of N, O and F, is left out, so its count can be short.", "Energies are from the valence-band top, and states are counted down to −12 eV. A shell may have gaps between its marks, so its centre is a mean and needn't be a level. Weight in a distant band can pull a mark far out, and the centre too.", "The shares of the highest filled and the lowest empty state are means over any states that are degenerate with them. Those within 0.3 eV can differ, since a flatter band nearby can outweigh that state.", "The empty d shell of Sr is projected on for the shares, and not for the counts.", "The d shell of Sr is wide enough to take in part of the neighbours' states, so its weight in the filled states can be too high."], "caution": "Some of these results are doubtful; see the notes after them.", "values": {"filled_shells": {"C 2p": {"electrons_per_atom": 2.0, "centre_eV": -6.98, "lower_mark_eV": -7.2, "upper_mark_eV": -6.6}, "N 2p": {"electrons_per_atom": 4.5, "centre_eV": -1.89, "lower_mark_eV": -6.9, "upper_mark_eV": -0.3}}, "shares_within_0.3_eV_of_the_valence_band_top_percent": {"N 2p": 79, "Sr 4d": 15, "the rest": 6}, "shares_within_0.3_eV_of_the_conduction_band_bottom_percent": {"Sr 4d": 28, "N 2p": 16, "C 2p": 1, "the rest": 56}, "shares_of_the_highest_filled_state_percent": {"N 2p": 81, "Sr 4d": 16, "the rest": 3}, "shares_of_the_lowest_empty_state_percent": {"Sr 4d": 23, "N 2p": 11, "the rest": 66}}, "structure": {"cell": {"a": 15.372, "c": 3.868}, "sites": [["Sr", "2a", 0, 0, 0], ["Sr", "4f", 0.1705, 0.1705, 0], ["Sr", "8i", 0.1185, 0.6118, 0], ["Sr", "8i", 0.2948, 0.4795, 0], ["C", "4g", 0.1813, 0.8187, 0], ["N", "4g", 0.1244, 0.8756, 0], ["N", "4g", 0.2379, 0.7621, 0], ["N", "4g", 0.4087, 0.5913, 0], ["N", "8i", 0.0328, 0.31, 0]], "relaxed_in": "r²SCAN", "starting_structure": "a calculated one from the Materials Project"}, "ground_state": {"method": "r²SCAN", "program": "our DFT code", "energy_above_hull_meV_per_atom": 0, "magnetic_order": "none"}, "notes_on_the_results": {"notes": ["The rest of the states lies in shells that aren't named, such as most elements' outer s, or in no orbital, as between the atoms. At the conduction-band bottom it is so large that the named shells are a poor description. Most metals' empty p shells aren't projected on, so their neighbours' counts and shares take in part of that weight.", "The remaining notes are on the crystal's structure and ground state.", "At its size, the gap in r²SCAN is typically 20 to 40% too narrow, by our tests, and can be under half the real one."]}, "run_times": {"this_property": ["Our DFT code, r²SCAN single point with density of states, 2 runs (46 atoms, 72 k-points, 224-point k-mesh for the density of states): 1.7 to 2.4 min each on 16 vCPUs (AMD EPYC).", "Of these, the runs added for the analysis of the shells (methods run: r²SCAN) used 27 vCPU-minutes.", "Of these, the runs added for the analysis of the band edges (methods run: r²SCAN) used 38 vCPU-minutes.", "A calculation may also rest on runs that weren't added for it."]}}